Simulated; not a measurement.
{"formula": "Li3BiO(OH)4·2H2O", "space_group": "P-1", "property": "electric field gradients and quadrupole couplings", "method": {"name": "r²SCAN+rVV10", "program": "dft", "known_error": "In our tests on 74 crystals, 83 quadrupole couplings of various elements lay typically 10% from the measured ones, and within 25% four times in five, though small ones can be far off."}, "notes": ["The gradients are for atoms at rest. Vzz is the tensor's principal value of largest size. A coupling is the size of eQVzz/h, for the isotope's tabulated quadrupole moment Q (Stone, IAEA, INDC(NDS)-0833, 2021, and for Bi arXiv:2503.19488). A site's number counts its element's sites in the structure's order. The gradients are calculated with harder PAW data than usual, which can change the gradients at elements other than Bi by about a tenth.", "Spin–orbit coupling is left out, which can move the gradients at and beside Bi. In our tests it moved some heavy elements' by next to nothing, and Bi's in Bi₂Se₃ by over half.", "Our tests had no ²H. Where water or a CH₃, NH₃ or NH₄ group turns, a measured coupling is an average, and can be far smaller.", "The remaining notes are on the crystal's structure and ground state.", "Without spin–orbit coupling, a wide gap in r²SCAN+rVV10 of an oxide of Bi is typically within about 10% of the measured edge of absorption.", "With spin–orbit coupling a gap in r²SCAN+rVV10 is usually too narrow, so it needn't be nearer the real one than the gap without."], "caution": "Some of these results are doubtful; see the notes after them.", "structure": {"cell": {"a": 6.268, "b": 6.856, "c": 7.814, "alpha": 88.69, "beta": 92.2, "gamma": 65.59}, "sites": [["Li", "2i", 0.0185, 0.155, 0.3825], ["Li", "2i", 0.1956, 0.3781, 0.5997], ["Li", "2i", 0.3321, 0.6294, 0.3765], ["Bi", "2i", 0.4661, 0.8855, 0.6862], ["O", "2i", 0.0812, 0.1237, 0.6315], ["O", "2i", 0.0967, 0.1213, 0.1216], ["O", "2i", 0.164, 0.3977, 0.3579], ["O", "2i", 0.2526, 0.6941, 0.1031], ["O", "2i", 0.2484, 0.3768, 0.9203], ["O", "2i", 0.3203, 0.6177, 0.6425], ["O", "2i", 0.4464, 0.8562, 0.4196], ["H", "2i", -0.0033, 0.8304, 0.2625], ["H", "2i", 0.0491, 0.8139, 0.9564], ["H", "2i", 0.1598, 0.963, 0.1125], ["H", "2i", 0.0986, 0.4445, 0.2427], ["H", "2i", 0.2089, 0.2757, -0.0117], ["H", "2i", 0.2445, 0.4923, -0.0002], ["H", "2i", 0.3189, 0.5627, 0.757], ["H", "2i", 0.4076, 0.6875, 0.0839]], "relaxed_in": "r²SCAN+rVV10", "starting_structure": "a calculated one from the Alexandria database"}, "values": {"sites": {"Li1": {"Vzz_1e21_V_per_m2": -0.078, "asymmetry": 0.77, "isotope": "7Li", "quadrupole_coupling_size_MHz": 0.076, "highest_NQR_line_MHz": 0.041}, "Li2": {"Vzz_1e21_V_per_m2": 0.082, "asymmetry": 0.47, "isotope": "7Li", "quadrupole_coupling_size_MHz": 0.079, "highest_NQR_line_MHz": 0.041}, "Li3": {"Vzz_1e21_V_per_m2": -0.115, "asymmetry": 0.81, "isotope": "7Li", "quadrupole_coupling_size_MHz": 0.111, "highest_NQR_line_MHz": 0.061}, "Bi": {"Vzz_1e21_V_per_m2": -74.9, "asymmetry": 0.2, "Vzz_axis": "at 13° to its shortest bond (to O)", "isotope": "209Bi", "quadrupole_coupling_size_MHz": 764, "highest_NQR_line_MHz": 127}, "O1": {"Vzz_1e21_V_per_m2": 11.4, "asymmetry": 0.39, "isotope": "17O", "quadrupole_coupling_size_MHz": 7.06, "highest_NQR_line_MHz": 2.06}, "O2": {"Vzz_1e21_V_per_m2": 10.3, "asymmetry": 0.96, "isotope": "17O", "quadrupole_coupling_size_MHz": 6.4, "highest_NQR_line_MHz": 1.7}, "O3": {"Vzz_1e21_V_per_m2": 12.0, "asymmetry": 0.4, "isotope": "17O", "quadrupole_coupling_size_MHz": 7.41, "highest_NQR_line_MHz": 2.16}, "O4": {"Vzz_1e21_V_per_m2": 11.2, "asymmetry": 0.13, "isotope": "17O", "quadrupole_coupling_size_MHz": 6.95, "highest_NQR_line_MHz": 2.08}, "O5": {"Vzz_1e21_V_per_m2": -11.9, "asymmetry": 0.89, "isotope": "17O", "quadrupole_coupling_size_MHz": 7.38, "highest_NQR_line_MHz": 1.98}, "O6": {"Vzz_1e21_V_per_m2": 11.8, "asymmetry": 0.33, "isotope": "17O", "quadrupole_coupling_size_MHz": 7.31, "highest_NQR_line_MHz": 2.15}, "O7": {"Vzz_1e21_V_per_m2": 7.22, "asymmetry": 0.53, "isotope": "17O", "quadrupole_coupling_size_MHz": 4.47, "highest_NQR_line_MHz": 1.28}, "H1": {"Vzz_1e21_V_per_m2": 3.95, "asymmetry": 0.05, "isotope": "2H", "quadrupole_coupling_size_MHz": 0.273, "highest_NQR_line_MHz": 0.208}, "H2": {"Vzz_1e21_V_per_m2": 2.34, "asymmetry": 0.15, "isotope": "2H", "quadrupole_coupling_size_MHz": 0.162, "highest_NQR_line_MHz": 0.127}, "H3": {"Vzz_1e21_V_per_m2": 2.75, "asymmetry": 0.12, "isotope": "2H", "quadrupole_coupling_size_MHz": 0.19, "highest_NQR_line_MHz": 0.148}, "H4": {"Vzz_1e21_V_per_m2": 4.24, "asymmetry": 0.06, "isotope": "2H", "quadrupole_coupling_size_MHz": 0.293, "highest_NQR_line_MHz": 0.224}, "H5": {"Vzz_1e21_V_per_m2": 3.39, "asymmetry": 0.11, "isotope": "2H", "quadrupole_coupling_size_MHz": 0.234, "highest_NQR_line_MHz": 0.182}, "H6": {"Vzz_1e21_V_per_m2": 2.25, "asymmetry": 0.18, "isotope": "2H", "quadrupole_coupling_size_MHz": 0.155, "highest_NQR_line_MHz": 0.123}, "H7": {"Vzz_1e21_V_per_m2": 4.23, "asymmetry": 0.03, "isotope": "2H", "quadrupole_coupling_size_MHz": 0.293, "highest_NQR_line_MHz": 0.222}, "H8": {"Vzz_1e21_V_per_m2": 3.94, "asymmetry": 0.02, "isotope": "2H", "quadrupole_coupling_size_MHz": 0.273, "highest_NQR_line_MHz": 0.206}}}, "ground_state": {"method": "r²SCAN+rVV10", "program": "dft", "energy_above_hull_meV_per_atom": 22, "magnetic_order": "none"}, "notes_on_the_results": {"notes": ["By Löwdin's projections, Bi's p orbital along the axis of Vzz holds 0.74 electrons, and the two across it 0.53 each on average. These counts move charge from anions to cations, so they compare only between sites with like neighbours, and to about 0.03 electron. In our tests such counts followed large changes of a gradient, but not always those of about 10%.", "Where the asymmetry is near 1, Vzz's sign and axis say little.", "The remaining notes are on the crystal's structure and ground state.", "The crystal's relaxation moved far from the starting structure."]}, "run_times": {"this_property": ["r²SCAN+rVV10 single point with electric field gradients (38 atoms, 144 k-points, 800 eV cutoff): 51 s on 16 vCPUs (Intel Xeon).", "r²SCAN+rVV10 single point (38 atoms, 144 k-points): 38 s on 16 vCPUs (Intel Xeon).", "Together these used 24 vCPU-minutes."]}}